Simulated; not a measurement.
{"kind": "a ferroelectric domain wall's energy and its barrier to moving", "material": "MgS", "phase": "wurtzite (P6₃mc), whose non-polar parent has flat hexagonal layers. That phase is assumed, and needn't be the stable one, nor switch in practice", "condition": "on its own relaxed lattice", "wall": "180° wall on (11-20), the armchair inversion boundary", "method": "Plane-wave PAW DFT at 0 K, with no applied field and no zero-point energy, in our DFT code, whose builds are named with the runs below. The main method is r²SCAN+rVV10, on whose forces the structures were relaxed. The periodic cell has 60 sites and two walls, and is 30 Å long. Its first two vectors are the single domain's, and its third was free. The two domains were joined at a plane and relaxed, from 3 starts. The learned potential PET-MAD then relaxed 15 shaken or shifted copies of one wall, and DFT tried 1 of the other forms that it found. The step is a climbing elastic band of 7 images, on which one wall moves by 2.01 Å to its next like place, everywhere at once. PET-MAD relaxed 4 starting paths, and DFT 1 of them, with steps that the potential proposed. All that was done again in r²SCAN and PBEsol, each from its own relaxed crystal. The values in LDA and HSE06 are single points on the main method's structures, stretched to each one's own lattice, which tend to agree better than separate relaxations would. Our DFT code's energies are on a 3×3×1 k-mesh through Γ, where the relaxations had it shifted, at a cutoff of 330 eV (300 in HSE06). Its search for lower electronic states was on for each of those points, which were closed shells, without spin. A real wall moves far more easily, by small nuclei and with the help of heat.", "numerical_checks": "In a few early wurtzites and PbTiO₃, VASP's wall energies and barriers on the same structures lay within 3% of these. In 19 walls a search three times as wide changed no energy by over 0.1%, and lowered no barrier by over 3.4 mJ/m² (7%). In short cells of 17 wurtzites and PbTiO₃ the RPA's wall energies lay 3 to 14% over r²SCAN's, and its barriers within 9%. In AgI, CuI and CuBr its energies were 25 to 290% higher, and its barriers up to 41%. In nine fluorites its energies lay within 3%, but for the Pbca wall's, which were about 10 mJ/m² (35 to 71%) lower, and its barriers were up to 54% higher. In longer cells GaN's values moved by under 1%, and the energy and barrier of PbTiO₃'s 90° wall by 1.5 and 11%.", "series": ["Domain walls in MgS, on its own relaxed lattice, changing the wall", "The 180° wall on (11-20), the armchair inversion boundary, in bulk MgS that is strained across its polar axis, changing the biaxial strain", "The 180° wall on (11-20), the armchair inversion boundary, in crystals of the wurtzite family on their own lattices, changing the crystal"], "lab_check": "No measured barrier or binding energy was found, nor any directly measured wall energy, so those are unchecked. The main method met five of six marks on walls' structure and gap, which were set beforehand. At GaN's (10-10) wall one domain's Ga layers lie 7.5 pm along c from the other's N layers, against a measured 8 ± 1 (7% less), and the wall expands by 4.7 pm, against 0 ± 4, which is the miss (1.7% of the planes' spacing; Labat et al., doi:10.1021/acsnano.5b03857). That plane is lower than (11-20), as is seen. The gap there is unchanged within 0.4%, where luminescence suggests a fall of 0.55% (arXiv:1607.04036). That met its mark only barely, so small changes of a gap shouldn't be trusted. In GaN with 31% Sc, the steps between facing columns are 2% larger for the metals, and 15% smaller for N, than those imaged in a film that its authors modelled at that share (arXiv:2312.08645).", "wall_energy_mJ_per_m2": {"r²SCAN+rVV10": 106.3, "r²SCAN": 97.1, "PBEsol": 94.4, "LDA": 105.2, "HSE06": 89.7}, "barrier_to_one_step_mJ_per_m2": {"r²SCAN+rVV10": 104.2, "r²SCAN": 104.1, "PBEsol": 94.4, "LDA": 100.0, "HSE06": 101.8}, "agreement": "The methods agree on the sign of the wall's energy, and span 16% of the largest value. The methods agree on the sign of the barrier, and span 9% of the largest value.", "frame": "The wall lies in the xy plane, with the domain A above it and B below, and a step moves it upwards, so that B grows. From the non-polar parent, A's cations are shifted against its anions towards +x, and B's towards −x, and at a 90° wall both towards +z as well. A row is a line of atoms along x.", "in_r²SCAN+rVV10": {"single_domain": {"lattice_Å": {"a": 4.018, "c": 6.437}, "change_of_polarisation_as_the_wall_passes_by_Berry_phases_µC_per_cm2": 109.3}, "expansion_across_the_wall_pm": 8, "offset_of_A's_cation_lattice_from_B's_along_x_and_y_pm": [103, 0], "rows_across_the_wall": {"columns": "element, height above the wall (Å), shift along x (Å) from the middle of its three anions in the basal plane and the two along c", "rows": ["Mg -7.0 -0.767", "Mg -7.0 -0.767", "Mg -5.0 -0.769", "Mg -5.0 -0.769", "Mg -3.0 -0.765", "Mg -3.0 -0.765", "Mg -1.0 -0.656", "Mg -1.0 -0.656", "Mg 1.0 0.656", "Mg 1.0 0.656", "Mg 3.0 0.765", "Mg 3.0 0.765", "Mg 5.0 0.769", "Mg 5.0 0.769", "Mg 7.0 0.767", "Mg 7.0 0.767"]}, "bonds_and_charges": {"about": "An ion's neighbours are the counter-ions within 1.27 times the mean of its three shortest bonds.", "in_a_domain": {"Mg": {"ions_by_number_of_neighbours": {"4": 2}, "shortest_mean_longest_bond_Å": [2.443, 2.445, 2.451], "least_and_most_Bader_charge": [1.68, 1.68]}, "S": {"least_and_most_Bader_charge": [-1.68, -1.68]}}, "within_2.9_Å_of_the_wall": {"Mg": {"ions_by_number_of_neighbours": {"4": 4}, "shortest_mean_longest_bond_Å": [2.421, 2.444, 2.474], "least_and_most_Bader_charge": [1.68, 1.68]}, "S": {"least_and_most_Bader_charge": [-1.68, -1.68]}}, "the_same_at_the_top_of_the_step": {"Mg": {"ions_by_number_of_neighbours": {"3": 1, "4": 5}, "shortest_mean_longest_bond_Å": [2.399, 2.437, 2.512], "least_and_most_Bader_charge": [1.68, 1.68]}, "S": {"least_and_most_Bader_charge": [-1.68, -1.68]}}}, "step": {"wall's_area_in_the_cell_Å2": 44.8, "images'_energies_meV": [0, 140, 291, 223, 152, 223, 291, 137, 0], "share_of_the_step's_dipole_by_formal_charges": [0.0, 0.12, 0.29, 0.4, 0.5, 0.59, 0.71, 0.88, 1.0], "furthest_move": "Mg, by 1.01 Å", "order": "The cell's 2 moving rows go one after another.", "field_that_would_tilt_every_image_below_the_start_to_first_order_MV_per_cm": 19.0}}, "in_r²SCAN": {"lattice_Å": {"a": 4.028, "c": 6.456}, "change_of_polarisation_as_the_wall_passes_by_Berry_phases_µC_per_cm2": 108.9}, "in_PBEsol": {"lattice_Å": {"a": 4.026, "c": 6.422}, "change_of_polarisation_as_the_wall_passes_by_Berry_phases_µC_per_cm2": 108.2}, "band_edges": {"about": "On the k-mesh, with the potentials lined up in the middles of the domains.", "r²SCAN+rVV10": {"gap_of_a_single_domain_eV": 4.119, "gap_of_the_cell_with_walls_eV": 4.054, "shifts_of_its_valence_and_conduction_edges_eV": [0.08, 0.01]}, "HSE06": {"gap_of_a_single_domain_eV": 4.524, "gap_of_the_cell_with_walls_eV": 4.465, "shifts_of_its_valence_and_conduction_edges_eV": [0.08, 0.02]}}, "structure_in_r²SCAN+rVV10": {"about": "The atoms within 5.5 Å of the plane where the domains were joined, in Å.", "cell": [[6.437, 0.0, 0.0], [0.0, 6.96, 0.0], [-0.001, 3.48, 30.307]], "atoms": ["Mg -0.447 2.210 -5.063", "Mg 2.772 4.520 -5.063", "S 0.321 4.529 -5.059", "S 3.539 2.200 -5.058", "Mg -0.444 5.696 -3.049", "Mg 2.774 1.034 -3.049", "S 0.327 1.050 -3.056", "S 3.545 5.680 -3.056", "Mg -0.442 2.231 -1.070", "Mg 2.777 4.499 -1.070", "S 0.303 4.534 -1.047", "S 3.521 2.196 -1.047", "Mg 0.580 5.711 1.079", "Mg 3.799 1.019 1.079", "S -0.164 1.054 1.057", "S 3.054 5.676 1.057", "Mg 0.583 2.216 3.058", "Mg 3.802 4.514 3.058", "S -0.188 4.530 3.066", "S 3.031 2.200 3.066", "Mg 0.586 5.689 5.073", "Mg 3.804 1.040 5.073", "S -0.182 1.049 5.067", "S 3.036 5.681 5.067"]}, "run_times": ["r²SCAN+rVV10 relaxation of the unit cell in our DFT code, with starts or steps proposed by the learned potential PET-MAD, and its Berry phases (4 atoms): 68 s on 8 vCPUs (Intel Xeon).", "r²SCAN+rVV10 relaxations and elastic bands of a clean wall in our DFT code, with starts or steps proposed by the learned potential PET-MAD (60 atoms): 341 s on 16 vCPUs (Intel Xeon).", "r²SCAN+rVV10 single points in our DFT code, with a search for lower electronic states (60 atoms): 67 s on 16 vCPUs (AMD EPYC).", "LDA relaxation of the unit cell in our DFT code, with starts or steps proposed by the learned potential PET-MAD, and its Berry phases (4 atoms): 21 s on 8 vCPUs (AMD EPYC).", "LDA single points in our DFT code, with a search for lower electronic states (60 atoms): 58 s on 16 vCPUs (Intel Xeon).", "HSE06 relaxation of the unit cell in our DFT code, with starts or steps proposed by the learned potential PET-MAD (4 atoms): 16 s on 8 vCPUs (AMD EPYC).", "HSE06 single points in our DFT code, with a search for lower electronic states (60 atoms): 311 s on 16 vCPUs (AMD EPYC).", "r²SCAN relaxation of the unit cell in our DFT code, with starts or steps proposed by the learned potential PET-MAD, and its Berry phases (4 atoms): 74 s on 8 vCPUs (Intel Xeon).", "r²SCAN relaxations and elastic bands of a clean wall in our DFT code, with starts or steps proposed by the learned potential PET-MAD (60 atoms): 593 s on 16 vCPUs (Intel Xeon).", "r²SCAN single points in our DFT code, with a search for lower electronic states (60 atoms): 26 s on 16 vCPUs (AMD EPYC).", "PBEsol relaxation of the unit cell in our DFT code, with starts or steps proposed by the learned potential PET-MAD, and its Berry phases (4 atoms): 31 s on 8 vCPUs (AMD EPYC).", "PBEsol relaxations and elastic bands of a clean wall in our DFT code, with starts or steps proposed by the learned potential PET-MAD (60 atoms): 891 s on 16 vCPUs (Intel Xeon).", "PBEsol single points in our DFT code, with a search for lower electronic states (60 atoms): 15 s on 16 vCPUs (AMD EPYC)."]}